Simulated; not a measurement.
{"formula": "Fe3Ni12Al", "space_group": "P4/mmm", "property": "relaxed structure and formation energy", "method": {"name": "r²SCAN", "program": "dft", "known_error": "On magnetic metals in our tests, it missed measured formation enthalpies by 0.08 eV per atom and volumes by 2% on average. Its competing phases and elements may have used any of our builds. Put on one zero, their energies agreed within 0.13 meV per atom in nine of ten, but about one magnetic run in fifty ended in another state."}, "notes": ["A learned potential took the relaxation's first steps, and DFT finished it. No distortion of lower symmetry was looked for, except any that an order of spins or orbitals brings, so the crystal may be unstable against one.", "The hull is built from a list of measured and predicted phases of these elements, in the same method. Most of those were relaxed by a learned potential and then loosely by DFT, which in a few left the potential's cell as it was.", "In our tests the cohesive energies of 22 transition metals missed by 0.4 eV per atom on average, and a compound carries its elements' errors in proportion.", "The states at the Fermi level are averaged over about 0.1 eV.", "A label such as Fe1 counts that element's sites, in the structure's order.", "The formation energy is relative to ferromagnetic bcc Fe, ferromagnetic fcc Ni and fcc Al.", "Our list of phases has no other structure of this formula, so none was compared.", "r²SCAN puts the magnetic metals Cr, Fe and Co too low in energy beside many of their compounds, so one that has been made can seem unstable, most of all where that element is among its competing phases. In our tests, the formation energies of CoSb, Co₂P, Zr₂Co, HfCo₂, FeGe, FeSi and Cr₃Si lay about 0.1 to 0.2 eV per atom above measured ones, but those of Pt's alloys with Cr or Fe (CrPt₃, FePt, FePt₃ and Fe₃Pt) lay about as far below.", "r²SCAN can give a metal moments that are too large, or that the real one lacks, and can choose the wrong order."], "values": {"formation_energy_eV_per_atom": -0.204, "energy_above_hull_meV_per_atom": 0, "cohesive_energy_eV_per_atom": 4.79, "band_gap_eV": 0.0, "states_at_fermi_level_per_eV_per_atom": 0.52, "unenhanced_sommerfeld_coefficient_mJ_per_K2_per_mol_of_atoms": 1.23, "density_g_per_cm3": 8.58, "volume_Å3_per_atom": 10.88, "magnetic_order": "ferromagnetic", "kind_of_order_is_decided_in_this_method": true, "net_moment_μB_per_formula_unit": 16.94, "dimensions_of_bonding": 3, "is_polar": false, "nearest_neighbours_Å": {"Fe–Ni": 2.46, "Ni–Ni": 2.47, "Ni–Al": 2.49}, "neighbours": {"Fe1 and Fe2": "12 Ni at 2.46 to 2.49 Å [cuboctahedron]", "Ni1, Ni3 and Ni4": "8 Ni at 2.47 to 2.49 Å and 4 Fe at 2.48 to 2.49 Å [cuboctahedron]", "Ni2": "4 Al at 2.49 Å and 8 Ni at 2.51 Å [cuboctahedron]", "Ni5": "2 Fe at 2.46 Å, 8 Ni (2 at 2.47, 4 at 2.49 and 2 at 2.51 Å) and 2 Al at 2.51 Å [cuboctahedron]", "Al": "12 Ni (4 at 2.49 and 8 at 2.51 Å) [cuboctahedron]"}, "shortest_distances_of_other_pairs_Å": {"Fe–Al": 3.51, "Fe–Fe": 3.52, "Al–Al": 3.52}, "lowest_mixture_of_other_formulas": [{"formula": "Fe2Ni9Al", "space_group": "P4/mmm", "share_of_atoms": 0.75, "formation_energy_eV_per_atom": -0.229, "structure_is_from": "Alexandria"}, {"formula": "FeNi3", "space_group": "Pm-3m", "share_of_atoms": 0.25, "formation_energy_eV_per_atom": -0.13, "structure_is_from": "the Materials Project"}], "energy_above_that_mixture_meV_per_atom": 0}, "structure": {"cell": {"a": 3.518, "c": 14.064}, "sites": [["Fe", "1a", 0, 0, 0], ["Fe", "2g", 0, 0, 0.2502], ["Ni", "1c", 0.5, 0.5, 0], ["Ni", "1d", 0.5, 0.5, 0.5], ["Ni", "2h", 0.5, 0.5, 0.2492], ["Ni", "4i", 0, 0.5, 0.1247], ["Ni", "4i", 0, 0.5, 0.373], ["Al", "1b", 0, 0, 0.5]], "relaxed_in": "r²SCAN", "before_relaxation": {"source": "a calculated one from the Alexandria database", "space_group": "P4/mmm", "cell": {"a": 3.553, "c": 14.143}, "sites": [["Fe", "1a", 0, 0, 0], ["Fe", "2g", 0, 0, 0.2505], ["Ni", "1c", 0.5, 0.5, 0], ["Ni", "1d", 0.5, 0.5, 0.5], ["Ni", "2h", 0.5, 0.5, 0.2492], ["Ni", "4i", 0, 0.5, 0.1246], ["Ni", "4i", 0, 0.5, 0.3728], ["Al", "1b", 0, 0, 0.5]]}}, "notes_on_the_results": {"notes": ["The relaxed crystal is itself among the listed phases, one from Alexandria."]}, "run_times": {"relaxation_and_ground_state": ["The learned potential PET-OMat, first guess at the structure, which DFT may not use (16 atoms): 7 s on 4 vCPUs (Intel Xeon).", "r²SCAN single point, 5 runs (16 atoms): from 12 s (256 k-points, light settings) to 25 s (256 k-points, spin-polarised, light settings) on 4 vCPUs (AMD EPYC), summing to 95 s.", "r²SCAN single point, 14 runs (spin-polarised): from 20 s to 3.8 min (both of those: 32 atoms, 128 k-points, light settings) on 16 vCPUs, summing to 14 min.", "r²SCAN relaxation, 2 runs (spin-polarised): 17 s (16 atoms, 256 k-points, 5 steps) and 46 s (32 atoms, 128 k-points, 4 steps) on 16 vCPUs (AMD EPYC).", "r²SCAN single point with band energies (16 atoms, 1,176 k-points, bands at 141 k-points, spin-polarised): 65 s on 16 vCPUs (AMD EPYC).", "Together these used 4.3 vCPU-hours."]}}